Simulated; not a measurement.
{"step": "O3* → O2* + O*", "face": "Rh(100)", "about": "Part of a network of reactions for the thermal atomic layer deposition of Rh on itself. The slab was cut from the crystal at rev-vdW-DF2's lattice (a = 3.811 Å), and is 7.6 Å thick, with its lowest 60% of atoms held. In rev-vdW-DF2 its surface energy is 14% above that of the lowest face that was tried, (111). In rev-vdW-DF2's tests of this slab with Cl, CO and an adatom, a finer k-mesh than the energies' moved an energy of adsorption by up to 0.01 eV (0.6%), a wider cell (where the site was the same) by 0.007 eV (0.4%), and more held layers by 0.02 eV (1.1%), where the percentages are of those energies' mean size.", "method": "Plane-wave PAW DFT in our DFT code. rev-vdW-DF2 made the structures and vibrations, from starts that learned potentials proposed, and r²SCAN+rVV10, optB88-vdW and RPBE are single points on those structures. optB88-vdW is close kin to rev-vdW-DF2, so their agreement shows little, and RPBE has no dispersion, so it binds large fragments too weakly. A star marks what is adsorbed. Each fragment is alone in its cell on a clean face, where a film that grows is crowded and rough. Energies are electronic, with no zero-point energy unless they say so. The slab is Rh80, with its lowest 48 atoms held, in a cell of 1.16 nm² by 22.5 Å, with a dipole correction. Its k-mesh is 2×2 shifted for structures and 3×3 for energies, which are extrapolated from a Gaussian smearing of 0.2 eV. Each energy had a search for lower electronic states. rev-vdW-DF2's also tested for a magnet, and the other methods have spin only where it found one. Wavenumbers are with the slab held still, so by the reduced mass the stretch of a bond to one of its atoms is too low, by up to about half where that atom is much the lighter. Reactants and products are each at their lowest found, and apart, from runs that aren't among those timed here. For a metal complex that any cycle doses, a whole silane, H2, O2, O3 and N2O, that is only among the forms in which it lands from the gas. Free molecules and solids were relaxed in rev-vdW-DF2 too, in cells and meshes of their own, and each method has one cutoff for them and the slab. Atoms count as bonded within 1.22 times the sum of their covalent radii plus 0.1 Å, and hollows of different stacking aren't told apart.", "search": "The learned potential PET-MAD began 36 scans and 80 guesses with the bonds half made, and refined the lowest. DFT tried 1 of the lowest paths, and a lower one may exist. Moves between sites and conformers are taken to be faster than the step. One calculator jumped between all these structures, which is the likely cause of any warning on its trajectory's energy.", "known_errors": ["Against 15 barriers of small molecules on Ru, Rh, Ir and NiAl, derived from measurements (three are those of functionals that match molecular beams, one of them RPBE), the mean absolute error was 0.41 eV (46% of the mean size) in rev-vdW-DF2, 0.50 (55%) in r²SCAN+rVV10, 0.35 (39%) in optB88-vdW and 0.16 (18%) in RPBE. On average rev-vdW-DF2 put the 7 from the gas 0.56 eV (77%) too low, the 5 splittings on the surface 0.29 eV (31%) too low and the 3 recombinations 0.28 eV (22%) too high. In rev-vdW-DF2, 29 differences between them of over 0.2 eV (0.87 on average) were 58% off, and 86% had the right sign. So rev-vdW-DF2 missed our pass mark (0.2 eV and 25%, with differences under 50% off and 85% right in sign). RPBE met it. Trends between faces are barely tested. No measured case had a halogen, a precursor or a large ligand, or was on Mo or a silicide.", "A random 162 steps were searched again on PET-MAD alone, about three times as hard and from another seed. In rev-vdW-DF2 its top was over 0.1 eV lower (about 14% of a typical barrier) in 24, and that much higher in 11. Only 10 of the lower ones were converged saddles that lead to the products, and those were at most 0.5 eV lower.", "As a test of the program alone, VASP made r²SCAN+rVV10 single points on the same structures for 1099 steps of smaller fragments without spin. Its barriers differed from our DFT code's by a mean 0.004 eV (0.6% of their mean size), and by at most 0.03."], "outcome": "On the lowest proposed path DFT found no saddle, and its start relaxed straight to the products. The top is no stationary point: DFT relaxed it with its reacting coordinates held where PET-MAD's path was highest, and with springs on any other bond within the adsorbate that was about to part.", "in_rev-vdW-DF2": {"apart": {"O3*": "O to 2 Rh (×2)", "O*": "O to 4 Rh", "O2*": "O to 1 Rh (×2)"}, "along_the_path": {"top": {"eV_against_the_top_on_the_structures_mesh": 0.0, "parting_O1–O2_Å": 1.47, "bonded": "O to 2 Rh (×2)"}, "after": {"eV_against_the_top_on_the_structures_mesh": -0.8, "parting_O1–O2_Å": 2.83, "bonded": "O to 2 Rh (×2)"}}, "at_the_top": {"bonds_to_the_slab_Å": {"O1–Rh(s)": [2.06, 2.06], "O3–Rh(s)": [2.06, 2.06]}, "own_bonds_Å": {"O1–O2": 1.47, "O2–O3": 1.46}, "bader_charge_e": -0.93, "bader_charges_e": {"O1": -0.45, "O2": -0.02, "O3": -0.45}, "work_function_eV": {"clean": 5.37, "with_it": 5.6}, "d_band_centre_of_the_bonded_atoms_when_clean_eV": -1.69, "largest_move_of_a_slab_atom_Å": 0.1, "wavenumbers_cm-1": "363i 143 157 310 358 363 391 486 674", "structure_Å": "O1 0.00 0.00 1.56; O2 0.00 1.21 2.39; O3 0.00 2.41 1.56; Rh(s) -1.41 -0.17 0.07; Rh(s) 1.41 -0.17 0.07; Rh(s) -1.41 2.59 0.07; Rh(s) 1.41 2.58 0.07"}}, "notes": ["In rev-vdW-DF2, r²SCAN+rVV10, optB88-vdW, RPBE the top lies below the reactants or the products, so the barrier is at least the rise to the higher of those."], "doubts": ["Some of these results are doubtful; see the notes after them."], "notes_on_the_results": {"doubts": ["O3* has an imaginary mode, of 374i cm⁻¹, so a lower structure may lie near.", "On PET-MAD the molecule broke as it landed in 111 of 112 tries, so it probably also has a faster way to split than this one."]}, "run_times": ["a search for a fragment's poses with the learned potential PET-MAD (83 atoms): 1,137 s on 16 vCPUs (AMD EPYC).", "a search for a step's saddles with the learned potential PET-MAD (83 atoms): 1,462 s on 16 vCPUs (Intel Xeon).", "rev-vdW-DF2 search for a saddle and its ends in our DFT code, with the learned potential PET-MAD choosing the steps (83 atoms): 285 s on 16 vCPUs (AMD EPYC).", "rev-vdW-DF2 relaxation of a slab in our DFT code (80 atoms): 67 s on 16 vCPUs (Intel Xeon).", "rev-vdW-DF2 single point on a slab in our DFT code, with a search for lower electronic states, 3 runs (80 to 83 atoms): 26 to 531 s each on 16 vCPUs (AMD EPYC).", "r²SCAN+rVV10 single point on a slab in our DFT code, with a search for lower electronic states, 2 runs (80 to 83 atoms): 309 to 376 s each on 16 vCPUs (Intel Xeon).", "optB88-vdW single point on a slab in our DFT code, with a search for lower electronic states, 2 runs (80 to 83 atoms): 76 to 98 s each on 16 vCPUs (Intel Xeon).", "RPBE single point on a slab in our DFT code, with a search for lower electronic states, 2 runs (80 to 83 atoms): 40 to 41 s each on 16 vCPUs (AMD EPYC, Intel Xeon).", "rev-vdW-DF2 force constants of an adsorbate by finite differences in our DFT code (83 atoms): 761 s on 16 vCPUs (Intel Xeon)."]}